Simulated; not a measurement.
{"formula": "PbTiO3", "space_group": "P4mm", "property": "a dopant's or impurity's charge states, levels and formation energy", "of": {"defect": "interstitial Ni"}, "series": ["Guests between the atoms in PbTiO3 (P4mm)", "Ni between the atoms in different crystals"], "results": {"r²SCAN": {"method": {"name": "r²SCAN supercell at one k-point, searched from several starting structures in PBEsol, corrected for its size, and set against HSE06's band edges", "program": "VASP 6.6.1 for the supercells and the alignment of the band edges, and our DFT code for the host's permittivities, gap in HSE06 and competing phases, with our own scripts for the search, the relaxations and the size correction", "known_error": "As it's run here, against 10 measured levels of interstitials (all in Si or Ge), this method was 0.08 eV off on average, or 7% of the gap (18% at worst), where guessing mid-gap is 27% off. Any that it didn't find in the gap (2) count as at its edge. That passed our mark. The tests of the method as it's run here weren't blind: the calculation, and our rules for which values count, were refined after results on those cases had been seen, though nothing was fitted to them. Formation energies were checked only for 8 interstitial 3d metals in Si, and were 0.43 eV (16%) from measured ones on average, and mostly too low.", "formation_energies": "They are VASP's, and aren't shifted to our DFT code's, since no repeat in that code gave one. Only one of the host's elements is set by our DFT code's formation energy of the host. VASP's PAW files here are lighter, and on 247 binary compounds such files' formation energies differed from our DFT code's by 2% on average, but by up to 0.6 eV an ion in oxides."}, "values": {"stable_charges": null, "transition_levels": null, "formation_energy_with_fermi_level_at_valence_band_top_eV": null, "formation_energy_with_fermi_level_in_mid_gap_eV": null}}, "HSE06": {"method": {"name": "HSE06 supercell at one k-point, with the atoms relaxed from where r²SCAN left them after a search in PBEsol, and also from where the other hybrid did, and corrected for its size", "program": "Our DFT code, after the semilocal runs in VASP 6.6.1, with our own scripts for the search, the relaxations and the size correction", "known_error": "As it's run here, against 9 measured levels of interstitials (all in Si or Ge), this method was 0.13 eV off on average, or 12% of the gap (28% at worst), where guessing mid-gap is 26% off. Any that it didn't find in the gap (2) count as at its edge. That missed our pass mark, since it lacked over a fifth of the levels. It gave no value for 1 more. The tests of the method as it's run here weren't blind: the calculation, and our rules for which values count, were refined after results on those cases had been seen, though nothing was fitted to them."}, "values": {"stable_charges": null, "transition_levels": null}}, "DD-RSH-CAM": {"method": {"name": "DD-RSH-CAM supercell at one k-point, with the atoms relaxed from where r²SCAN left them after a search in PBEsol, and corrected for its size", "program": "Our DFT code, after the semilocal runs in VASP 6.6.1, with our own scripts for the search, the relaxations and the size correction", "known_error": "As it's run here, against 9 measured levels of interstitials (all in Si or Ge), this method was 0.23 eV off on average, or 20% of the gap (54% at worst), and mostly too high, where guessing mid-gap is 26% off. Any that it didn't find in the gap (2) count as at its edge. That missed our pass mark, since it lacked over a fifth of the levels. It gave no value for 1 more. The tests of the method as it's run here weren't blind: the calculation, and our rules for which values count, were refined after results on those cases had been seen, though nothing was fitted to them."}, "values": {"stable_charges": null, "transition_levels": null}}}, "explaining_quantities": {"about": "These are for the first supercell, and the charges that came out stable, except those whose energy is only an estimate. Each functional relaxes from the last one's structure, and stops once it's predicted to gain under 8 meV more (16 in r²SCAN, after its first step), so distances may be a few hundredths of an Å off its own minimum, or still the last one's. One k-point can split bonds that should be equal, by as much as 6% for a soft centre in a narrow gap, and so a splitting of that size doesn't show a real distortion. A guest's move off its site may be false too. Orbitals are Kohn–Sham ones at the supercell's one k-point, which misses the band edges, and count from that functional's own valence-band top with no correction for the cell's charge, so they aren't transition levels. The nearest atoms needn't all be bonded.", "host_band_edges_on_r²SCAN's_structure_with_the_mean_potentials_aligned": {"r²SCAN": {"valence_band_top_eV": 0.0, "conduction_band_bottom_eV": 2.14}, "HSE06": {"valence_band_top_eV": -0.37, "conduction_band_bottom_eV": 2.69}}, "r²SCAN": {"moments_and_shares": "within VASP's atomic spheres", "by_charge": {"+3": {"is_settled": false, "nearest_atoms_Å": {"O": [1.84, 1.84, 1.84, 1.84]}, "largest_move_of_a_host_atom_Å": 0.87, "the_cell's_moment_μB": 1, "moment_on_the_guest_μB": 0.55, "highest_filled_orbital": {"eV": -0.48, "percent_on_the_guest": 9}, "lowest_empty_orbital": {"eV": 0.09, "percent_on_the_guest": 47}}, "+2": {"is_settled": false, "nearest_atoms_Å": {"O": [1.85, 1.85, 1.85, 1.85]}, "largest_move_of_a_host_atom_Å": 0.87, "the_cell's_moment_μB": 0, "highest_filled_orbital": {"percent_on_the_guest": 50}, "lowest_empty_orbital": {"eV": 2.11, "percent_on_the_guest": 1}}, "+1": {"is_settled": false, "nearest_atoms_Å": {"O": [1.97, 1.97, 1.97, 1.98]}, "largest_move_of_a_host_atom_Å": 0.75, "the_cell's_moment_μB": 1, "moment_on_the_guest_μB": 0.87, "highest_filled_orbital": {"eV": 0.98, "percent_on_the_guest": 58}, "lowest_empty_orbital": {"eV": 2.17, "percent_on_the_guest": 3}}, "0": {"is_settled": false, "nearest_atoms_Å": {"O": [1.91, 1.95, 1.95, 2.52]}, "largest_move_of_a_host_atom_Å": 0.62, "the_cell's_moment_μB": 0, "highest_filled_orbital": {"eV": 1.74, "percent_on_the_guest": 67}, "lowest_empty_orbital": {"eV": 2.29, "percent_on_the_guest": 5}}}}, "HSE06": {"moments_and_shares": "Hirshfeld's and Voronoi's, in our DFT code", "by_charge": {"+3": {"is_settled": false, "nearest_atoms_Å": {"O": [1.83, 1.83, 1.83, 1.83]}, "largest_move_of_a_host_atom_Å": 0.97, "the_cell's_moment_μB": 1, "moment_on_the_guest_μB": 0.73, "highest_filled_orbital": {"eV": -0.57, "percent_on_the_guest": 2}, "lowest_empty_orbital": {"eV": 0.96, "percent_on_the_guest": 54}}, "+2": {"is_settled": false, "nearest_atoms_Å": {"O": [1.84, 1.84, 1.84, 1.85]}, "largest_move_of_a_host_atom_Å": 0.96, "the_cell's_moment_μB": 0, "highest_filled_orbital": {"eV": -0.27, "percent_on_the_guest": 27}, "lowest_empty_orbital": {"eV": 3.14, "percent_on_the_guest": 0}}, "+1": {"is_settled": false, "nearest_atoms_Å": {"O": [1.98, 1.98, 1.98, 1.98]}, "largest_move_of_a_host_atom_Å": 0.79, "the_cell's_moment_μB": 1, "moment_on_the_guest_μB": 0.92, "highest_filled_orbital": {"eV": 0.59, "percent_on_the_guest": 56}, "lowest_empty_orbital": {"eV": 3.17, "percent_on_the_guest": 2}}, "0": {"is_settled": false, "nearest_atoms_Å": {"O": [1.98, 1.98, 1.99, 1.99]}, "largest_move_of_a_host_atom_Å": 0.81, "the_cell's_moment_μB": 2, "moment_on_the_guest_μB": 0.96, "highest_filled_orbital": {"eV": 2.12, "percent_on_the_guest": 3}, "lowest_empty_orbital": {"eV": 3.26, "percent_on_the_guest": 2}}}}, "DD-RSH-CAM": {"moments_and_shares": "Hirshfeld's and Voronoi's, in our DFT code", "by_charge": {"+3": {"is_settled": false, "nearest_atoms_Å": {"O": [1.82, 1.82, 1.82, 1.82]}, "largest_move_of_a_host_atom_Å": 1.1, "the_cell's_moment_μB": 1, "moment_on_the_guest_μB": 1.19, "highest_filled_orbital": {"eV": -0.59, "percent_on_the_guest": 1}, "lowest_empty_orbital": {"eV": 2.42, "percent_on_the_guest": 40}}, "+2": {"is_settled": false, "nearest_atoms_Å": {"O": [1.85, 1.85, 1.85, 1.85]}, "largest_move_of_a_host_atom_Å": 1.04, "the_cell's_moment_μB": 0, "highest_filled_orbital": {"eV": -0.47, "percent_on_the_guest": 7}, "lowest_empty_orbital": {"eV": 3.87, "percent_on_the_guest": 0}}, "+1": {"is_settled": false, "nearest_atoms_Å": {"O": [1.98, 1.98, 1.98, 1.98]}, "largest_move_of_a_host_atom_Å": 0.83, "the_cell's_moment_μB": 1, "moment_on_the_guest_μB": 1.28, "highest_filled_orbital": {"eV": 1.72, "percent_on_the_guest": 47}, "lowest_empty_orbital": {"eV": 3.86, "percent_on_the_guest": 1}}, "0": {"is_settled": false, "nearest_atoms_Å": {"O": [1.97, 1.98, 1.98, 1.98]}, "largest_move_of_a_host_atom_Å": 0.84, "the_cell's_moment_μB": 2, "moment_on_the_guest_μB": 1.33, "highest_filled_orbital": {"eV": 1.81, "percent_on_the_guest": 44}, "lowest_empty_orbital": {"eV": 3.95, "percent_on_the_guest": 1}}}}}, "structure": {"host": {"relaxed_in": "r²SCAN", "relaxed_by": "our DFT code", "cell": {"a": 3.842, "c": 4.483}, "sites": [["Pb", "1a", 0, 0, 0], ["Ti", "1b", 0.5, 0.5, 0.4515], ["O", "1b", 0.5, 0.5, 0.8398], ["O", "2c", 0.5, 0, 0.3487]], "starting_structure": "a measured one from the Crystallography Open Database"}, "defect_in_r²SCAN": {"supercell_vectors_Å": [[7.685, -3.842, 4.483], [3.842, 7.685, -4.483], [-3.842, 7.685, 4.483]], "the_16_nearest_atoms_from_the_guest_by_charge_Å": {"+3, not settled": [["O", 1.84, 0.0, -0.06], ["O", 0.0, 1.84, -0.05], ["O", -1.84, 0.0, -0.06], ["O", 0.0, -1.84, -0.07], ["Pb", -0.03, -0.01, -2.69], ["Ti", 1.99, -1.99, 0.3], ["Ti", -1.99, 1.98, 0.31], ["Ti", 2.0, 1.98, 0.34], ["Pb", 0.0, -0.04, 2.83], ["Ti", -1.99, -1.99, 0.32], ["O", 1.98, 1.95, 2.1], ["O", 2.0, -2.02, 2.05], ["O", -1.99, -2.01, 2.07], ["O", -2.0, 2.01, 2.07], ["O", 1.84, -1.83, -2.56], ["O", 1.84, 1.86, -2.56]], "+2, not settled": [["O", 0.0, 1.85, -0.01], ["O", 0.0, -1.85, -0.02], ["O", 1.85, 0.01, -0.02], ["O", -1.85, 0.0, -0.01], ["Pb", -0.01, 0.03, -2.59], ["Ti", 1.97, -1.97, 0.38], ["Ti", -1.97, -1.97, 0.37], ["Ti", -1.97, 1.97, 0.38], ["Ti", 1.97, 1.97, 0.41], ["Pb", -0.02, -0.03, 2.89], ["O", 1.95, 1.94, 2.17], ["O", -1.98, 1.99, 2.14], ["O", -1.97, -2.0, 2.13], ["O", 1.98, -2.0, 2.14], ["O", -1.86, -1.85, -2.5], ["O", 1.88, -1.87, -2.48]], "+1, not settled": [["O", 0.0, -1.96, -0.13], ["O", 0.0, 1.97, -0.13], ["O", 1.97, 0.02, -0.14], ["O", -1.97, 0.01, -0.14], ["Pb", -0.02, 0.04, -2.58], ["Ti", 1.94, -1.94, 0.24], ["Ti", -1.95, -1.94, 0.24], ["Ti", -1.95, 1.96, 0.25], ["Pb", -0.02, -0.01, 2.78], ["Ti", 1.95, 1.96, 0.27], ["O", -1.98, -1.97, 2.0], ["O", 1.96, 1.96, 2.03], ["O", 1.98, -1.97, 2.0], ["O", -1.97, 1.98, 2.01], ["O", -1.84, -1.84, -2.59], ["O", 1.86, -1.86, -2.58]], "0, not settled": [["O", 1.91, 0.01, -0.16], ["O", -0.31, -1.91, -0.22], ["O", -0.3, 1.92, -0.21], ["O", -2.5, 0.0, -0.29], ["Ti", 1.67, -1.92, 0.15], ["Ti", 1.68, 1.93, 0.18], ["Pb", -0.33, 0.02, -2.55], ["Pb", -0.32, -0.02, 2.67], ["Ti", -2.2, 1.89, 0.14], ["Ti", -2.21, -1.88, 0.13], ["O", 1.69, -1.99, 1.92], ["O", 1.71, 1.99, 1.94], ["O", -2.27, -1.93, 1.9], ["O", -2.26, 1.93, 1.91], ["O", 1.57, -1.86, -2.64], ["O", 1.58, 1.88, -2.66]]}}}, "notes": {"on all the methods": ["Charges from +4 to 0 were calculated, in a supercell of 60 atoms whose images lie 9.7 Å apart. There, at one mean-value k-point, away from Γ, VASP relaxed 30 defect structures with PBEsol, and then, with r²SCAN, the best at each charge that the defect held. A relaxation stops, often at its first step in the second functional, once it is predicted to gain under 4 meV more in the first or 8 meV in the second (16 after its first step), and that gain is counted. One that runs out of steps may have up to 50 meV left. The size correction (after Kumagai and Oba) uses a static permittivity of 17 to 52 by axis.", "Only its likeliest places were calculated, so a lower one may have been missed.", "A guest that takes a host atom's site, and leaves that atom between the others, can count as this defect too, but the search often misses such forms. The values aren't compared with those of the two as separate defects, which may cost less.", "Only the nearest neighbours are listed, so longer bonds may be left out.", "Every value leaves out spin–orbit coupling, which in r²SCAN narrows the host's gap by 0.02 eV (1%).", "The host was relaxed with its symmetry kept. On a coarser k-mesh that both codes took, VASP's gap with the supercell's PAW files differs from our DFT code's in HSE06 by −0.065 eV (−2.1%), and in DD-RSH-CAM by −0.062 eV (−1.7%). The conduction-band bottom is set by our DFT code's gap, so depths below it from VASP's cells would change by as much against VASP's own.", "DD-RSH-CAM's share of exact exchange comes from the electronic permittivity in r²SCAN, and wasn't made self-consistent. Fitted to the screening in the random-phase approximation on r²SCAN's bands, its inverse range is 1.40 Å⁻¹.", "The search can miss a lower structure. In the quickest 59 settled defects of a random sample, twelve further random starting structures at each charge that they held lowered the least energy at some Fermi level by over 0.1 eV in 8, in r²SCAN's first supercell, and by up to 1.3 eV (26% of that gap). This record's search had no such random structures.", "To scale any error here, 0.1 eV is 3.3% of this crystal's gap in HSE06. The tests and other runs of ours that the methods' notes cite mostly used earlier builds of the programs."], "on r²SCAN": ["The band edges are HSE06's, by our DFT code, 3.1 eV apart, with the top placed by VASP. Aligned by the mean electrostatic potential, HSE06's valence-band top lies 0.37 eV below r²SCAN's, and its conduction-band bottom 0.55 eV above r²SCAN's, whose gap is 2.14 eV with the supercell's settings. Unless it is said below, a deep level stays put while those edges move, so its depth changes by that edge's shift.", "The defect's levels aren't settled, since at a charge of +1 a run didn't finish or didn't settle.", "The study goes on without counting those runs of the defect, so none of the numbers below is settled. As the Fermi level rises through the gap, the defect's charge goes from +3 to +2, then +1, then 0. (+3/+2) lies 0.23 eV above the valence-band top and 2.83 eV below the conduction-band bottom. (+2/+1) lies 1.81 eV above the valence-band top and 1.25 eV below the conduction-band bottom. (+1/0) lies 3.05 eV above the valence-band top and 0.01 eV below the conduction-band bottom. But one of the defect's orbitals is on the border between those that move with their band edge and those that don't, which leaves its level (+3/+2) unsettled.", "At a charge of +2, it has 4 O at 1.85 Å, and one Pb atom has moved 0.9 Å away from it. At a charge of +1, with one unpaired electron and 73% of the atoms' spin on one Ni, it has 4 O at 1.97 Å, and one Pb atom has moved 0.7 Å away from it. At a charge of +3, with one unpaired electron and 51% of the atoms' spin on one Ni, it has 4 O at 1.84 Å, and one Pb atom has moved 0.9 Å away from it. At a charge of 0, it has 3 O at 1.91 to 1.95 Å.", "Where the energy is below zero, the defect would form until it had moved the Fermi level.", "At a charge of +1 the defect can capture a hole from the valence-band top, which frees 1.81 eV. Its luminescence isn't settled, since its levels aren't, so these numbers are only for information. The atoms then move, by 2.4 amu^½ Å in mass-weighted distance, and give 1.01 eV to phonons, so the emission peaks at 0.80 eV. Of that relaxation, 0.28 eV is the correction for the cell's size, mostly for the ions' polarisation beyond it. The motion and its forces are only those within the cell. By the forces that set off that motion, the phonons' mean energy is 60 meV, and so the Huang–Rhys factor is 17. That makes the band 0.58 eV wide at half its height in the cold, and 0.64 eV at 300 K. The two states' parabolas cross 0.16 eV up, which is the classical barrier to capture without light. Any error in HSE06's gap passes into these energies.", "At a charge of +1 at least one starting structure didn't settle, or moved atoms too far out for this cell, and is left out. Where Ni has a partly filled d or f shell, its levels are less sure, since r²SCAN misplaces such a shell. At a charge of 0 a state with two unpaired electrons lay lowest in PBEsol, but had some of its charge in a band. So the one that was kept, with no unpaired electrons, may be an excited state, and that charge more stable than it seems. No run was made at a negative charge, since the search stops where PBEsol shows no level of the defect's own for more electrons, so such a state isn't ruled out. That near the valence-band top, and at so high a charge, (+3/+2) may not lie in the gap at all, given the error of the correction for the cell's size. (+1/0) lies inside r²SCAN's own conduction band, and is in the gap only if it really stays put while that edge moves to HSE06's.", "The chemical potentials rest on energies at 0 K in r²SCAN, by our DFT code, of the elements, the host and any competing phases, each relaxed within its symmetry and searched for lower magnetic states in small cells. Those phases were picked from lists of known and predicted crystals by earlier calculations and learned potentials' estimates, so one may have been missed. Unmeasured cells that seem to be only the host with a little of the guest weren't counted."], "on HSE06": ["The defect's levels aren't settled, since at a charge of +1 a run didn't finish or didn't settle. The study goes on without counting those runs of the defect, so none of the numbers below is settled.", "Our DFT code then relaxed the perfect cell and seven of the defect's structures in HSE06, on the same lattice. The perfect cell's atoms moved by up to 0.04 Å, which gained 0.22 eV, and the defect's structures were given the same moves beforehand. The valence-band top and the gap of 3.12 eV are HSE06's by our DFT code for the crystal's own cell, whose atoms were relaxed likewise, but on a k-mesh and with its symmetry kept. That widened the gap by 0.06 eV.", "At each structure's end our DFT code searched for a lower electronic state, with the net spin free. The atoms were held in that search, so it can miss a state that is lower only once they have moved. For the states that count it found none more than 0.03 eV lower.", "At a charge of 0 the defect was also relaxed from the structure and spin that it has in DD-RSH-CAM, which gave the state that counts, whose gain on relaxing is from there.", "As the Fermi level rises through the gap, the defect's charge goes from +3 to +2, then +1, then 0. (+3/+2) lies 0.02 eV above the valence-band top and 3.10 eV below the conduction-band bottom. (+2/+1) lies 1.90 eV above the valence-band top and 1.22 eV below the conduction-band bottom. (+1/0) lies 2.92 eV above the valence-band top and 0.20 eV below the conduction-band bottom.", "Counting from the valence-band top, the study from r²SCAN's energies, in HSE06's gap of 3.06 eV on r²SCAN's structure, has (+3/+2) at 0.23 eV; (+2/+1) at 1.81 eV; (+1/0) at 3.05 eV.", "At a charge of +2, it has 4 O at 1.84 Å, and one Pb atom has moved 1.0 Å away from it. At a charge of +3, with one unpaired electron and 64% of the atoms' spin on one Ni, it has 4 O at 1.83 Å, and one Pb atom has moved 1.0 Å away from it. At a charge of +1, with one unpaired electron and 77% of the atoms' spin on one Ni, it has 4 O at 1.98 Å, and one Pb atom has moved 0.8 Å away from it. At a charge of 0, with two unpaired electrons and 79% of the atoms' spin on one Ni and one Ti, it has 4 O at 1.99 Å, and one Pb atom has moved 0.8 Å away from it.", "The defect's own relaxation in HSE06 gained 0.20 eV at +4, 0.08 eV at +3, 0.04 eV at +2, 0.02 eV at +1 and 0.07 eV at 0.", "At a charge of +1 the defect can capture a hole from the valence-band top, which frees 1.90 eV. Its luminescence isn't settled, since its levels aren't, so these numbers are only for information. The atoms then move, by 2.9 amu^½ Å in mass-weighted distance, and give 1.24 eV to phonons, so the emission peaks at 0.66 eV. Of that relaxation, 0.30 eV is the correction for the cell's size, mostly for the ions' polarisation beyond it. The motion and its forces are only those within the cell. By the forces that set off that motion, the phonons' mean energy is 61 meV, and so the Huang–Rhys factor is 20. That makes the band 0.65 eV wide at half its height in the cold, and 0.71 eV at 300 K. The two states' parabolas cross 0.09 eV up, which is the classical barrier to capture without light. Any error in HSE06's gap passes into these energies.", "At a charge of +1 at least one starting structure didn't settle, or moved atoms too far out for this cell, and is left out. Where Ni has a partly filled d or f shell, its levels are less sure, since its starting structures and spins come from semilocal functionals, and a hybrid too can misplace such a shell. No run was made at a negative charge, since the search stops where PBEsol shows no level of the defect's own for more electrons, so such a state isn't ruled out. That near the valence-band top, and at so high a charge, (+3/+2) may not lie in the gap at all, given the error of the correction for the cell's size."], "on DD-RSH-CAM": ["The defect's levels aren't settled, since at a charge of +1 a run didn't finish or didn't settle. The study goes on without counting those runs of the defect, so none of the numbers below is settled.", "Our DFT code then relaxed the perfect cell and six of the defect's structures in DD-RSH-CAM, on the same lattice. The perfect cell's atoms moved by up to 0.05 Å, which gained 0.43 eV, and the defect's structures were given the same moves beforehand. The valence-band top and the gap of 3.86 eV are DD-RSH-CAM's by our DFT code for the crystal's own cell, whose atoms were relaxed likewise, but on a k-mesh and with its symmetry kept. That widened the gap by 0.10 eV. DD-RSH-CAM's share of exact exchange falls from 100% at short range to 17% at long range, which is the inverse of the crystal's electronic permittivity, and is half way between at 0.3 Å. Where a band edge is made of d levels whose shell isn't full, DD-RSH-CAM's gap can be far too wide: by 1 to 3 eV in the monoxides from MnO to NiO (Liu et al., 2020, J. Phys.: Condens. Matter 32, 015502). In our tests it is 0.7 eV too wide in TiO₂, whose shell is empty, and in LiCoO₂, whose cobalt has no moment, it is 6.5 eV where HSE06 gives 4.2.", "At each structure's end our DFT code searched for a lower electronic state, with the net spin free. The atoms were held in that search, so it can miss a state that is lower only once they have moved. At a charge of +4 it found a state 0.08 eV lower, with a net moment of 0.0 μB, which isn't counted, since its own run didn't stay in it. At a charge of +2 it found a state 0.12 eV lower, with a net moment of 0.0 μB, which isn't counted, since its own run didn't stay in it. At a charge of 0 the state that counts is that search's, with two unpaired electrons, and lies 2.54 eV below the state with no net spin from which the search began, which is part of its gain on relaxing.", "As the Fermi level rises through the gap, the defect's charge goes from +3 to +2, then +1, then 0. (+3/+2) lies 0.60 eV above the valence-band top and 3.26 eV below the conduction-band bottom. (+2/+1) lies 2.16 eV above the valence-band top and 1.70 eV below the conduction-band bottom. (+1/0) lies 2.91 eV above the valence-band top and 0.95 eV below the conduction-band bottom.", "Counting from the valence-band top, the study from r²SCAN's energies, in HSE06's gap of 3.1 eV, has (+3/+2) at 0.23 eV; (+2/+1) at 1.81 eV; (+1/0) at 3.05 eV. That puts (+3/+2) 2.83 eV, (+2/+1) 1.25 eV and (+1/0) 0.01 eV below HSE06's conduction-band bottom.", "At a charge of +2, it has 4 O at 1.85 Å, and one Pb atom has moved 1.0 Å away from it. At a charge of +3, with one unpaired electron and 69% of the atoms' spin on one Ni, it has 4 O at 1.82 Å, and one Pb atom has moved 1.1 Å away from it. At a charge of +1, with one unpaired electron and 73% of the atoms' spin on one Ni, it has 4 O at 1.98 Å, and one Pb atom has moved 0.8 Å away from it. At a charge of 0, with two unpaired electrons and 78% of the atoms' spin on one Ni and one Ti, it has 4 O at 1.98 Å, and one Pb atom has moved 0.8 Å away from it.", "The defect's own relaxation in DD-RSH-CAM gained 0.45 eV at +4, 0.22 eV at +3, 0.11 eV at +2, 0.06 eV at +1 and 2.63 eV at 0.", "At a charge of +1 the defect can capture a hole from the valence-band top, which frees 2.16 eV. Its luminescence isn't settled, since its levels aren't, so these numbers are only for information. The atoms then move, by 3.4 amu^½ Å in mass-weighted distance, and give 1.25 eV to phonons, so the emission peaks at 0.90 eV. Of that relaxation, 0.31 eV is the correction for the cell's size, mostly for the ions' polarisation beyond it. The motion and its forces are only those within the cell. By the forces that set off that motion, the phonons' mean energy is 63 meV, and so the Huang–Rhys factor is 20. That makes the band 0.66 eV wide at half its height in the cold, and 0.72 eV at 300 K. The two states' parabolas cross 0.16 eV up, which is the classical barrier to capture without light. Any error in DD-RSH-CAM's gap passes into these energies.", "At a charge of +1 at least one starting structure didn't settle, or moved atoms too far out for this cell, and is left out. Where Ni has a partly filled d or f shell, its levels are less sure, since its starting structures and spins come from semilocal functionals, and a hybrid too can misplace such a shell. No run was made at a negative charge, since the search stops where PBEsol shows no level of the defect's own for more electrons, so such a state isn't ruled out."]}, "run_times": ["HSE06 single point, with a search for lower states, in our DFT code, 2 runs (60 to 61 atoms): 321 to 646 s each on 8 vCPUs (Intel Xeon).", "HSE06 relaxation, with a search for lower states, in our DFT code, 8 runs (60 to 61 atoms): 222 to 1,421 s each on 8 vCPUs (AMD EPYC, Intel Xeon).", "HSE06 band edges of the host in our DFT code (5 atoms): 8 s on 16 vCPUs (AMD EPYC).", "HSE06 relaxation of the host's own cell in our DFT code (5 atoms): 46 s on 8 vCPUs (Intel Xeon).", "HSE06 band edges of the host in our DFT code (5 atoms): 23 s on 8 vCPUs (Intel Xeon).", "DD-RSH-CAM single point, with a search for lower states, in our DFT code, 2 runs (60 to 61 atoms): 289 to 418 s each on 8 vCPUs (AMD EPYC).", "DD-RSH-CAM relaxation, with a search for lower states, in our DFT code, 8 runs (60 to 61 atoms): 459 to 8,257 s each on 8 vCPUs (AMD EPYC, Intel Xeon).", "DD-RSH-CAM band edges of the host in our DFT code (5 atoms): 13 s on 16 vCPUs (AMD EPYC).", "DD-RSH-CAM relaxation of the host's own cell in our DFT code (5 atoms): 74 s on 8 vCPUs (Intel Xeon).", "DD-RSH-CAM band edges of the host in our DFT code (5 atoms): 29 s on 8 vCPUs (AMD EPYC)."]}